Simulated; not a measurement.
{"formula": "Mn3Ir", "space_group": "Pm-3m", "property": "dilute substitutional solute", "of": {"solute": "Sn"}, "method": {"name": "r²SCAN supercell, relaxed in a fixed cell and corrected for its strain", "program": "dft", "known_error": "In pure non-magnetic metals, plain r²SCAN missed 22 measured heats of solution by 0.13 eV on average and up to 0.5, 32 changes of volume by 0.6 Å³ and up to 3.8, with transition metals' the worst, and 18 bindings with a vacancy by 0.07 eV and up to 0.2, and all three heats at saturation were 0.3 to 0.7 eV too high; no compound was checked; no magnet was checked in this functional."}, "notes": ["One atom of Sn took the place of one of Ir or Mn in a ferrimagnetic supercell of 64 atoms that repeats every 10.7 Å, and the atoms were relaxed in the fixed cell. Each of three unlike sites was calculated.", "No site between the atoms was calculated. Each relaxation kept its starting symmetry, so a lower form with less would have been missed. Zero-point motion and the entropy of vibrations are left out.", "The values leave out spin–orbit coupling.", "The remaining notes are on the crystal's structure and ground state.", "r²SCAN can give a metal moments that are too large, or that the real one lacks, and can choose the wrong order.", "r²SCAN's large moments on Mn made several metals' volumes over 5% too large in our tests."], "caution": "The crystal's structure or ground state is in some doubt; see the notes after the results.", "values": {"replaces": "Ir", "heat_of_solution_from_its_element_eV": 0.31, "chemical_potential_of_the_replaced_atom_for_that_heat_from_its_element_eV": -1.45, "replaces_at_saturation": "Mn", "heat_of_solution_at_saturation_eV": 0.42, "change_of_volume_Å3_per_solute_atom": 7.9}, "structure": {"cell": {"a": 3.817}, "sites": [["Mn", "3c", 0, 0.5, 0.5], ["Ir", "1a", 0, 0, 0]], "relaxed_in": "r²SCAN", "starting_structure": "a calculated one from the Alexandria database"}, "ground_state": {"method": "r²SCAN", "program": "dft", "energy_above_hull_meV_per_atom": 0, "magnetic_order": "ferrimagnetic"}, "notes_on_the_results": {"notes": ["Its heat of solution on Ir is 0.31 eV, counted from grey Sn (space group Fd-3m). That is for the growth of the host that favours the solute most, with a chemical potential, counted from the element at 0 K, of −1.45 eV for Ir, in equilibrium with elemental Mn. It would be 0.37 eV on Mn and 0.55 eV on Mn, in the growth that favours each. At saturation the heat on Mn is 0.42 eV, with chemical potentials, counted from the elements at 0 K, of 0.00 eV for Sn and −0.19 eV for Mn, in equilibrium with elemental Sn and solid IrSn₂ from the Materials Project. The higher that is, the less dissolves. r²SCAN puts grey tin about 0.1 eV too low beside the metal, which raises a heat that is counted from it.", "Relaxing moves the nearest atoms: 12 Mn by 0.07 Å outwards on average. By the cell's stress and the host's bulk modulus, each atom of Sn would swell the crystal by 7.9 Å³, or 57% of a mean atom's volume. For the fixed cell's strain, 0.02 eV has been taken off its energy there. The Sn has next to no moment. It changes the crystal's net moment by −1.97 μB.", "The remaining notes are on the crystal's structure and ground state.", "A non-collinear magnetic order, of which none was calculated, is likely to be lower.", "In its magnetic order, a distortion strains the crystal by up to 2.2%, which is averaged out in the structure that is given."]}, "run_times": {"this_property": ["Choice of a supercell: 3 s on 16 vCPUs (AMD EPYC).", "r²SCAN single point, 3 runs (4 atoms, 3,072 k-points, spin-polarised): 15 to 20 s each on 4 vCPUs (AMD EPYC), summing to 51 s.", "r²SCAN single point, 3 runs (64 atoms, 192 k-points, spin-polarised): 2.5 to 3.7 min each on 16 vCPUs (AMD EPYC), summing to 8.9 min.", "r²SCAN relaxation in a fixed cell, 6 runs (64 atoms, 16 k-points, spin-polarised): from 44 s (4 steps) to 72 s (5 steps) on 16 vCPUs (AMD EPYC), summing to 5.7 min.", "Together these used 4.0 vCPU-hours.", "Its runs, timed or not, include those on the perfect crystal, but not any shared ones behind its elements' energies and its competing phases."]}}